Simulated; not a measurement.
{"material": "amorphous SiO₂/largely crystalline HfO₂ with an oxide layer of 50% Ga and 50% Po", "family": "dipole layers between amorphous silica and largely crystalline hafnia", "design": {"dopant": "Ga", "codopant": "Po", "share": 50}, "added_cations_1e14_per_cm2": {"Ga": 3.63, "Po": 3.63}, "method": "Learned potentials made this structure. NEP89 quenched the two films, and PET-MAD relaxed them, and then, with every mass set to 25 u, melted the middle of the stack at 5000 K, held it at 3200 K for 4.5 ps, cooled it to 1400 K in 9 ps and then to 100 K, and relaxed it. r²SCAN at 500 eV (PAW, Γ point, dipole correction) then relaxed it for up to 12 steps, towards 0.12 eV/Å. Atoms tagged 0 stayed where the potentials put them, and those tagged 2 moved as one body. The undoped stacks' and crystalline oxides' values were calculated beforehand in the DFT code, with the same PAW files. A threshold shift is the vacuum step of a blank, which is the same stack with a layer of HfO₂, less this stack's.", "check_against_measurements": "This method missed its check: for six elements, differences between mean shifts were 0.32 V off, where 0.25 was allowed and predicting no change gives 0.44. That supports a large change's direction, and not its size. The other quantities are unchecked. No measured shift was compared for Ga. No measured shift was compared for Po.", "limits": "There is no silicon channel, gate metal or fixed charge, and the layer was put at the interface by hand. The potentials have no explicit long-range electrostatics. PET-MAD's energies favour large dipoles more than r²SCAN's do, so it probably exaggerates differences between layers. The slab's free faces can set its gap. The melt's height is fixed by an assumed volume for each oxide, which the added thickness mostly repeats.", "note": "This is one small glass. Its step scatters from glass to glass by 0.6 to 1.2 V, depending on the layer, so only the mean of many is a prediction. A state's shares are as the DFT code divides it among the atoms, and another division would give other shares.", "zero_of_the_shifts": "The blank only adds HfO₂ to HfO₂, which should shift nothing, yet its vacuum step lies 0.26 ± 0.05 V from that of the stack with no layer, for an unknown cause. So the zero of these shifts is unsure by about that much, and those from the blank were mostly more negative than the measured ones.", "threshold_shift_of_all_cells_V": {"mean": -0.516, "standard_error": 0.066, "cells": 127, "mean_from_the_stack_with_no_layer": -0.252}, "r2SCAN": {"vacuum_step_hafnia_less_silica_eV": 0.778, "slab_gap_eV": 2.25, "highest_filled_state_shares": {"Si": 0.0, "O": 0.94, "Hf": 0.06, "Po": 0.0, "Ga": 0.0}, "lowest_empty_state_shares": {"Si": 0.03, "O": 0.44, "Hf": 0.01, "Po": 0.52, "Ga": 0.0}, "threshold_shift_V": -1.174, "largest_force_left_eV_per_angstrom": 0.107, "dopants": {"Ga": {"effective_coordination_number": 4.15, "oxygen_bond_angstrom": 1.903, "share_of_its_oxygens_on_Si": 0.25, "share_of_its_oxygens_on_Hf": 0.75}, "Po": {"effective_coordination_number": 3.59, "oxygen_bond_angstrom": 2.077, "share_of_its_oxygens_on_Si": 0.62, "share_of_its_oxygens_on_Hf": 0.31}}, "Si_O_Si_bridges": 41, "oxygens_on_one_Si": 16, "O_O_bonds": 0}, "structure_from_the_learned_potentials": {"cell_angstrom": [10.5, 10.5, 30.0], "elements": "Si O O Si Si Si Si O O Si Si O Si O O O O O O Si O O Si O O O O Si O Si O Si O O O O O O Si O O O Si O Si O Si Si O Si O Si Si O O Si O O O O O O O Si O Si O O O O O O O O O O Hf O O O O O O Hf Hf O Hf Hf Hf Hf O Hf O O Hf Hf Hf O O O O O O Hf Hf O O O O O O O Hf O O Hf O O O O O Hf O Hf O O O O O O O Hf O Hf O Hf Hf O O O Hf O Hf Hf Po Ga Ga O Ga O Po O O O O O Po O Ga O O O O O Po O", "tags": "1110011111001010100011011001101010001010101110000111001010011011011101011112112112111111121112112111212211211121221112212111221212211211211122111111111111111111111111", "positions_angstrom": [[2.074, 1.108, 17.336], [4.359, 3.987, 11.048], [4.38, 6.873, 10.725], [3.596, 3.694, 6.579], [5.059, 10.08, 8.399], [7.779, 3.821, 12.278], [3.013, 6.675, 11.598], [7.901, 0.266, 11.424], [0.835, 3.159, 13.805], [2.627, 9.479, 12.592], [6.963, 6.134, 8.167], [6.933, 4.547, 8.457], [9.515, 0.142, 11.212], [4.485, 0.013, 5.189], [4.344, 3.909, 13.974], [4.47, 0.942, 7.703], [4.053, 1.82, 12.38], [0.477, 1.61, 7.846], [4.698, 9.013, 7.252], [1.615, 8.083, 7.038], [3.262, 6.108, 13.045], [10.294, 5.863, 9.304], [4.222, 6.594, 6.532], [10.407, 4.325, 11.348], [7.942, 3.686, 10.675], [10.227, 4.294, 7.188], [6.672, 10.283, 8.566], [5.522, 7.913, 10.315], [0.769, 1.928, 17.965], [5.058, 1.201, 6.186], [9.024, 3.161, 13.038], [3.952, 9.093, 5.788], [9.926, 10.463, 9.656], [4.401, 7.62, 5.252], [2.312, 8.982, 5.829], [0.42, 6.954, 6.966], [1.969, 9.801, 14.051], [8.428, 6.353, 7.464], [4.31, 3.124, 9.603], [5.656, 6.439, 7.275], [10.047, 9.313, 12.033], [4.059, 3.789, 8.127], [2.762, 1.648, 11.358], [3.314, 1.87, 9.85], [7.197, 3.231, 9.34], [4.502, 2.638, 5.735], [7.608, 0.792, 7.667], [0.862, 3.185, 7.663], [8.03, 2.126, 8.538], [7.385, 6.411, 13.951], [2.266, 0.136, 11.519], [0.828, 4.881, 10.144], [9.959, 5.845, 7.705], [2.048, 3.235, 6.563], [8.257, 5.918, 15.208], [10.395, 0.1, 8.1], [6.69, 7.147, 9.441], [1.39, 3.783, 9.09], [3.802, 5.15, 5.931], [4.724, 9.262, 9.76], [1.708, 2.792, 11.637], [8.996, 0.065, 7.238], [8.955, 6.539, 17.542], [4.755, 3.297, 12.534], [0.916, 9.347, 7.839], [0.137, 2.958, 12.281], [5.797, 2.493, 9.604], [6.385, 8.447, 11.587], [6.688, 1.162, 6.351], [2.012, 5.811, 10.673], [2.917, 7.122, 7.447], [7.703, 5.436, 12.62], [3.804, 0.009, 20.74], [1.417, 3.495, 20.125], [9.577, 8.913, 18.244], [6.815, 0.214, 24.811], [7.117, 5.464, 17.512], [4.861, 1.319, 15.06], [8.744, 5.99, 23.171], [4.122, 7.871, 18.775], [1.001, 5.54, 17.863], [10.009, 3.95, 22.43], [6.153, 5.07, 19.18], [10.07, 0.354, 18.821], [10.434, 7.132, 18.906], [6.497, 1.747, 20.074], [4.504, 1.35, 18.995], [5.43, 6.736, 20.015], [0.276, 2.3, 21.477], [5.342, 5.79, 23.68], [9.19, 7.484, 21.004], [5.604, 2.362, 21.956], [4.542, 6.87, 16.544], [3.655, 9.382, 23.639], [7.039, 10.184, 20.08], [10.374, 5.897, 21.887], [7.681, 7.568, 22.465], [4.172, 2.645, 20.517], [3.529, 5.443, 19.634], [3.322, 2.257, 17.6], [6.727, 4.792, 24.655], [8.364, 3.898, 18.076], [0.447, 7.491, 22.935], [5.575, 9.833, 23.62], [2.748, 8.969, 19.767], [6.551, 8.38, 20.831], [7.488, 2.657, 22.721], [6.192, 6.106, 21.872], [8.953, 10.122, 20.409], [3.618, 7.763, 21.266], [2.066, 2.453, 22.556], [10.317, 8.075, 15.722], [2.819, 0.525, 22.383], [6.14, 7.861, 23.791], [6.556, 7.363, 18.305], [5.4, 8.629, 17.14], [10.075, 5.38, 19.918], [6.46, 0.246, 22.004], [4.7, 4.077, 22.658], [5.832, 6.63, 14.113], [3.588, 6.522, 24.183], [2.952, 4.188, 21.201], [1.763, 7.916, 18.01], [4.636, 3.035, 16.116], [8.623, 9.248, 23.082], [9.967, 0.782, 22.526], [3.617, 9.367, 16.14], [8.979, 2.377, 24.76], [1.01, 8.138, 20.38], [1.915, 5.616, 22.148], [4.535, 1.268, 23.207], [10.444, 3.818, 18.569], [8.127, 7.822, 13.426], [8.257, 0.906, 23.641], [2.887, 0.113, 18.415], [10.279, 9.263, 21.794], [8.381, 4.033, 23.856], [9.592, 2.336, 19.816], [0.964, 0.342, 20.459], [5.635, 10.143, 18.56], [2.538, 7.649, 22.938], [1.533, 9.58, 22.687], [2.992, 6.146, 17.765], [4.119, 5.834, 14.811], [0.139, 6.085, 15.287], [7.436, 2.39, 18.536], [8.685, 8.265, 16.756], [2.305, 8.134, 11.784], [3.544, 0.137, 14.802], [4.22, 9.624, 13.089], [0.084, 2.042, 15.28], [5.968, 4.556, 16.11], [7.101, 8.801, 16.104], [8.228, 0.78, 18.149], [2.146, 6.918, 15.525], [5.781, 2.359, 17.676], [9.432, 7.372, 11.933], [0.946, 10.329, 16.932], [1.728, 8.727, 16.214], [10.232, 1.411, 11.848], [10.4, 3.685, 16.358], [2.129, 1.584, 15.656], [3.301, 4.64, 16.352], [6.373, 3.096, 12.642], [6.328, 10.146, 12.672], [0.246, 6.602, 13.226]]}, "structure_after_r2SCAN": {"cell_angstrom": [10.5, 10.5, 30.0], "elements": "Si O O Si Si Si Si O O Si Si O Si O O O O O O Si O O Si O O O O Si O Si O Si O O O O O O Si O O O Si O Si O Si Si O Si O Si Si O O Si O O O O O O O Si O Si O O O O O O O O O O Hf O O O O O O Hf Hf O Hf Hf Hf Hf O Hf O O Hf Hf Hf O O O O O O Hf Hf O O O O O O O Hf O O Hf O O O O O Hf O Hf O O O O O O O Hf O Hf O Hf Hf O O O Hf O Hf Hf Po Ga Ga O Ga O Po O O O O O Po O Ga O O O O O Po O", "tags": "1110011111001010100011011001101010001010101110000111001010011011011101011112112112111111121112112111212211211121221112212111221212211211211122111111111111111111111111", "positions_angstrom": [[2.262, 1.042, 17.334], [4.346, 3.994, 11.046], [4.372, 6.787, 10.603], [3.596, 3.694, 6.579], [5.059, 10.08, 8.399], [7.756, 3.798, 12.279], [3.044, 6.639, 11.549], [7.878, -0.031, 11.663], [0.86, 3.047, 13.765], [2.827, 9.5, 12.478], [6.963, 6.134, 8.167], [6.933, 4.547, 8.457], [9.488, 0.024, 11.246], [4.485, 0.013, 5.189], [4.394, 3.92, 13.976], [4.47, 0.942, 7.703], [3.945, 1.865, 12.4], [0.477, 1.61, 7.846], [4.698, 9.013, 7.252], [1.615, 8.083, 7.038], [3.305, 6.056, 12.986], [10.272, 5.843, 9.31], [4.222, 6.594, 6.532], [10.388, 4.305, 11.365], [7.946, 3.697, 10.671], [10.227, 4.294, 7.188], [6.672, 10.283, 8.566], [5.51, 7.86, 10.271], [0.946, 1.878, 17.907], [5.058, 1.201, 6.186], [9.003, 3.159, 13.043], [3.952, 9.093, 5.788], [9.854, 10.472, 9.655], [4.401, 7.62, 5.252], [2.312, 8.982, 5.829], [0.42, 6.954, 6.966], [2.158, 9.891, 13.903], [8.428, 6.353, 7.464], [4.321, 3.139, 9.604], [5.656, 6.439, 7.275], [10.135, 9.164, 11.924], [4.059, 3.789, 8.127], [2.742, 1.636, 11.303], [3.323, 1.896, 9.816], [7.199, 3.235, 9.34], [4.502, 2.638, 5.735], [7.608, 0.792, 7.667], [0.862, 3.185, 7.663], [8.03, 2.126, 8.538], [7.347, 6.385, 13.95], [2.376, 0.081, 11.366], [0.807, 4.85, 10.155], [9.959, 5.845, 7.705], [2.048, 3.235, 6.563], [8.206, 5.955, 15.218], [10.395, 0.1, 8.1], [6.718, 7.155, 9.406], [1.39, 3.783, 9.09], [3.802, 5.15, 5.931], [4.753, 9.236, 9.757], [1.578, 2.675, 11.512], [8.996, 0.065, 7.238], [9.278, 6.44, 17.345], [4.738, 3.282, 12.53], [0.916, 9.347, 7.839], [0.079, 2.889, 12.285], [5.803, 2.5, 9.609], [6.401, 8.212, 11.572], [6.688, 1.162, 6.351], [1.955, 5.827, 10.676], [2.917, 7.122, 7.447], [7.669, 5.416, 12.641], [4.022, -0.104, 20.692], [1.595, 3.436, 20.094], [9.672, 8.814, 18.244], [7.019, 0.108, 24.762], [7.348, 5.379, 17.362], [5.004, 1.306, 15.016], [8.949, 5.885, 23.121], [4.371, 7.799, 18.73], [1.198, 5.509, 17.897], [10.213, 3.844, 22.38], [6.398, 5.071, 19.06], [10.258, 0.281, 18.802], [10.587, 7.095, 18.948], [6.687, 1.666, 20.014], [4.713, 1.27, 18.952], [5.661, 6.66, 19.972], [0.475, 2.205, 21.445], [5.547, 5.685, 23.631], [9.414, 7.39, 20.944], [5.805, 2.264, 21.927], [4.616, 6.859, 16.485], [3.86, 9.276, 23.589], [7.252, 10.103, 20.036], [10.583, 5.779, 21.859], [7.886, 7.463, 22.415], [4.347, 2.518, 20.491], [3.768, 5.351, 19.617], [3.501, 2.198, 17.593], [6.931, 4.686, 24.605], [8.56, 3.8, 17.955], [0.651, 7.386, 22.885], [5.779, 9.727, 23.571], [2.968, 8.884, 19.741], [6.812, 8.263, 20.705], [7.693, 2.551, 22.672], [6.374, 6.019, 21.8], [9.156, 10.05, 20.381], [3.831, 7.663, 21.208], [2.271, 2.348, 22.506], [10.411, 8.126, 15.696], [3.023, 0.42, 22.334], [6.345, 7.756, 23.741], [6.853, 7.333, 18.021], [5.541, 8.595, 17.055], [10.19, 5.299, 19.874], [6.665, 0.14, 21.954], [4.905, 3.972, 22.608], [5.815, 6.771, 14.065], [3.793, 6.416, 24.133], [3.155, 4.073, 21.187], [1.955, 7.865, 17.995], [4.786, 3.002, 16.102], [8.828, 9.142, 23.033], [10.172, 0.676, 22.476], [3.744, 9.337, 16.031], [9.184, 2.272, 24.711], [1.224, 8.06, 20.348], [2.12, 5.511, 22.099], [4.74, 1.162, 23.158], [10.632, 3.763, 18.564], [8.122, 7.816, 13.385], [8.461, 0.801, 23.592], [3.107, 0.029, 18.357], [10.481, 9.169, 21.78], [8.586, 3.928, 23.806], [9.773, 2.248, 19.772], [1.185, 0.281, 20.39], [5.839, 10.053, 18.494], [2.743, 7.544, 22.889], [1.738, 9.475, 22.637], [3.179, 6.067, 17.798], [4.106, 5.83, 14.793], [0.173, 6.117, 15.443], [7.634, 2.308, 18.479], [8.737, 8.252, 16.749], [2.437, 8.127, 11.76], [3.636, 0.187, 14.75], [4.447, 9.644, 12.941], [0.274, 2.021, 15.349], [6.099, 4.519, 16.04], [7.226, 8.882, 15.905], [8.434, 0.705, 18.082], [2.199, 6.86, 15.499], [5.97, 2.304, 17.623], [9.508, 7.25, 11.912], [1.115, 10.271, 16.938], [1.885, 8.673, 16.247], [10.114, 1.323, 11.912], [10.674, 3.708, 16.339], [2.289, 1.538, 15.646], [3.432, 4.596, 16.352], [6.353, 3.07, 12.6], [6.619, 9.516, 13.03], [0.198, 6.576, 13.275]]}, "run_times": ["melt and quench of 2 cells with the learned potential PET-MAD, 64 runs (166 atoms): 2,006 to 6,921 s each on 4 vCPUs (AMD EPYC, Intel Xeon).", "r²SCAN relaxation, 128 runs (166 atoms): 451 to 1,874 s each on 16 vCPUs (AMD EPYC, Intel Xeon).", "HSE06 single point, 4 runs (166 atoms): 658 to 1,834 s each on 16 vCPUs (AMD EPYC, Intel Xeon)."]}